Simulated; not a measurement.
{"reaction": "LaCl3(NHMe2) → LaCl3 + HNMe2", "what": "Loss of NHMe2 from trichloro(dimethylamine)lanthanum as a neutral molecule, in the gas", "ligands": {"NHMe2": "dimethylamine"}, "about": "Each species is calculated as one uncharged molecule in vacuum, in its lowest form found, whatever its form in a real solid, liquid or vapour. Molecules are chosen to fill series, and some have never been made.", "series": ["Loss of NHMe2 from MCl3(NHMe2) as a neutral molecule, in the gas", "Loss of L from LaCl3L as a neutral molecule, in the gas"], "method": {"program": "The DFT code, in Gaussian basis sets, with all electrons and scalar relativity (X2C).", "structures": "Shapes, conformers and spins were searched with the learned potential OrbMol-v2. The lowest few of each spin were then relaxed in PBE0-D3(BJ), which also gave the harmonic vibrations. That used x2c-TZVPPall on C and H, and the energies' basis on other atoms.", "energies": "Single points on those structures, each with a search for lower electronic states, in x2c-TZVPPall (quadruple zeta from K on) with added diffuse functions, and with no counterpoise correction. Open shells are unrestricted, and so is a singlet where that lowers it. Each species has the spin that is lowest in ωB97M-V, which is the main method. ωB97M(2) is a double hybrid.", "CCSD(T)": "On restricted Hartree–Fock orbitals, in x2c-TZVPPall, plus MP2's change on going to x2c-QZVPPall with added diffuse functions. Hf to Hg instead have cc-pwCVTZ-PP and cc-pwCVQZ-PP, with core potentials. The valence is correlated, with any shells just under it, and the rest is frozen. It isn't extrapolated to a complete basis.", "thermal_terms": "An ideal gas at 1 bar, of rigid rotors with PBE0-D3(BJ)'s unscaled harmonic vibrations. The entropy of modes under about 100 cm⁻¹ is damped by Grimme's formula. Only one conformer counts, so entropies and free energies of floppy molecules are rough. All the methods share these terms, and the spin–orbit shift.", "charges_and_bond_orders": "Intrinsic charges and spin populations come from the DFT code's own form of intrinsic atomic orbitals, and bond orders are Wiberg–Mayer indices in similar orbitals.", "spin_orbit_coupling": "Its shift is that of self-consistent two-component PBE0, in a triple-zeta basis with spin–orbit core potentials on heavy atoms. A light degenerate radical has its first-order lowering instead, and a free F, Cl or Br atom has its hydride's shift plus that lowering (an atom's from the DFT code's built-in PBE atom)."}, "check_against_measurements": "This reaction counts as unchecked, as the check had too few cases like it. On 25 measured binding enthalpies of neutral ligands (mostly CO on transition metals, and amines and ethers on group 13), ωB97M-V is off by a mean of 13 kJ/mol (12%), and misses the marks that were set beforehand.", "check_of_the_search": "Of 139 random reactions that were searched again, with 2.5 times the effort and other random starts, 0 of 263 species and 2 of 32 saddles came out over 4 kJ/mol lower. The largest fall in a barrier was 41 kJ/mol (13%). The reaction enthalpies moved by a mean of 0.1 kJ/mol (0.04%). That leaves out 1 whose repeat hadn't ended.", "products_less_reactants": {"enthalpy_at_298_K_kJ_per_mol": {"ωB97M-V": 135.4, "PBE0-D3(BJ)": 133.2, "r²SCAN-D4": 129.3, "ωB97M(2)": 139.6, "CCSD(T)": 141.7}, "agreement": "The 5 values agree on its sign. They span 12 kJ/mol, or 9% of ωB97M-V's.", "its_parts_kJ_per_mol": {"ωB97M-V electronic energy": 143.5, "spin–orbit shift": 0.0, "PBE0-D3(BJ) zero-point energy": -7.0, "heating to 298 K": -1.1}, "PBE0-D3(BJ)_entropy_at_298_K_J_per_mol_K": 161, "ωB97M-V_Gibbs_energy_at_1_bar_kJ_per_mol": {"298 K": 87, "500 K": 52, "700 K": 18}, "D3(BJ)_dispersion's_part_of_PBE0's_value_kJ_per_mol": 18.3}, "the_broken_bond_in_PBE0-D3(BJ)": {"ligand": "NHMe2", "distances_Å": {"La–N": 2.578}, "bond_order": 0.41, "relaxed_force_constant_N_per_m": 80, "ligand's_intrinsic_charge_e": 0.23, "ligand's_Bader_charge_e": 0.1, "electronic_energy_to_part_the_unrelaxed_fragments_kJ_per_mol": 146, "their_relaxation_afterwards_kJ_per_mol": {"the rest": -2, "the ligand": -2}}, "ceilings_on_the_rate": {"method": "A rough ceiling, as no path was searched: the equilibrium constant, times the rate at which the two products would rejoin if every collision of hard spheres 5 Å across did so, and at most kT/h. A barrier to rejoining, a change of spin or the need to line up makes the real rate lower, perhaps by powers of ten. It's the forward rate alone, in the high-pressure limit, so a small molecule at a reactor's pressure can be far slower, and a surface far faster. The rates aren't checked against measurements, and an error of 10 kJ/mol changes one 8-fold at 300 °C. The methods share their entropies, whose error can be tenfold too, and isn't in the spread.", "200 °C": {"log10_of_the_rate_per_s": {"ωB97M-V": 3.5, "PBE0-D3(BJ)": 3.7, "r²SCAN-D4": 4.2, "ωB97M(2)": 3.0, "CCSD(T)": 2.8}, "spread_across_methods_in_powers_of_ten": 1.4, "in_ωB97M-V": {"set_by": "the products' parting", "ΔH_kJ_per_mol": 133, "log10_of_the_prefactor_of_exp(−ΔH/RT)_per_s": 18.2}}, "300 °C": {"log10_of_the_rate_per_s": {"ωB97M-V": 6.1, "PBE0-D3(BJ)": 6.3, "r²SCAN-D4": 6.7, "ωB97M(2)": 5.8, "CCSD(T)": 5.6}, "spread_across_methods_in_powers_of_ten": 1.1, "in_ωB97M-V": {"set_by": "the products' parting", "ΔH_kJ_per_mol": 131, "log10_of_the_prefactor_of_exp(−ΔH/RT)_per_s": 18.1}}, "400 °C": {"log10_of_the_rate_per_s": {"ωB97M-V": 8.0, "PBE0-D3(BJ)": 8.1, "r²SCAN-D4": 8.4, "ωB97M(2)": 7.7, "CCSD(T)": 7.5}, "spread_across_methods_in_powers_of_ten": 1.0, "in_ωB97M-V": {"set_by": "the products' parting", "ΔH_kJ_per_mol": 130, "log10_of_the_prefactor_of_exp(−ΔH/RT)_per_s": 18.1}}}, "species": [{"species": "LaCl3(NHMe2)", "name": "trichloro(dimethylamine)lanthanum", "formula": "C2H7Cl3LaN", "spin": "singlet", "starts_relaxed": {"by the learned potential": 32, "by DFT, until clearly higher": 1}, "in_PBE0-D3(BJ)": {"bonds_to_the_centre": [{"ligand": "Cl", "count": 3, "distances_Å": {"La–Cl": 2.615}, "bond_order": 0.91, "relaxed_force_constant_N_per_m": 141, "ligand's_intrinsic_charge_e": -0.46}, {"ligand": "NHMe2", "count": 1, "distances_Å": {"La–N": 2.578}, "bond_order": 0.41, "relaxed_force_constant_N_per_m": 80, "ligand's_intrinsic_charge_e": 0.23}], "angles_degrees": {"Cl–La–Cl": [119, 121], "Cl–La–N": [90]}, "centre's_charge_e": {"intrinsic": 1.12, "Bader": 2.09}, "dipole_moment_D": 3.71, "highest_filled_level_eV": -8.42, "orbital_gap_eV": 7.25, "zero_point_energy_kJ_per_mol": 256.7, "entropy_at_298_K_J_per_mol_K": 468, "strongest_harmonic_infrared_bands_[cm⁻¹,km/mol]": [[306, 243], [920, 76], [975, 26], [1506, 35], [3034, 68]], "atoms_Å": "La 0.000 0.000 0.000; Cl -1.388 -2.211 0.145; Cl -0.979 2.106 -1.192; Cl 2.381 0.142 1.060; C -0.016 -0.959 -3.241; N 1.029 -0.795 -2.226; C 1.802 -2.024 -2.020; H 0.398 -1.305 -4.193; H -0.530 -0.011 -3.394; H -0.738 -1.698 -2.889; H 1.663 -0.062 -2.531; H 2.242 -2.384 -2.955; H 1.140 -2.797 -1.628; H 2.595 -1.841 -1.295"}}, {"species": "LaCl3", "name": "lanthanum trichloride", "formula": "Cl3La", "spin": "singlet", "starts_relaxed": {"by the learned potential": 16, "by DFT, until clearly higher": 3}, "in_PBE0-D3(BJ)": {"bonds_to_the_centre": [{"ligand": "Cl", "count": 3, "distances_Å": {"La–Cl": 2.573}, "bond_order": 1.01, "relaxed_force_constant_N_per_m": 160, "ligand's_intrinsic_charge_e": -0.4}], "angles_degrees": {"Cl–La–Cl": [119]}, "centre's_charge_e": {"intrinsic": 1.2, "Bader": 2.11}, "dipole_moment_D": 1.69, "highest_filled_level_eV": -8.9, "orbital_gap_eV": 6.33, "zero_point_energy_kJ_per_mol": 6.7, "entropy_at_298_K_J_per_mol_K": 358, "strongest_harmonic_infrared_bands_[cm⁻¹,km/mol]": [[311, 1], [326, 297]], "atoms_Å": "La 0.000 0.000 0.000; Cl 1.425 -1.490 -1.539; Cl 0.240 2.557 -0.159; Cl -1.061 -1.029 2.106"}}, {"species": "HNMe2", "name": "dimethylamine", "formula": "C2H7N", "smiles": "CNC", "spin": "singlet"}], "run_times": ["search over shapes, conformers and spins, with the learned potential OrbMol-v2, 3 runs (4 to 14 atoms): 16 to 104 s each on 4 vCPUs (AMD EPYC).", "PBE0-D3(BJ) relaxations and vibrations, in the DFT code (14 atoms): 330 s on 8 vCPUs (AMD EPYC).", "single points in four functionals, with PBE0's charges and bond orders, in the DFT code (14 atoms): 185 s on 8 vCPUs (AMD EPYC).", "PBE0-D3(BJ) relaxations and vibrations, in the DFT code, 2 runs (4 to 10 atoms): 17 to 248 s each on 4 vCPUs (AMD EPYC).", "single points in four functionals, with PBE0's charges and bond orders, in the DFT code, 2 runs (4 to 10 atoms): 28 to 87 s each on 4 vCPUs (AMD EPYC, Intel Xeon).", "PBE0 single points without and with spin–orbit coupling, in the DFT code (14 atoms): 14 s on 8 vCPUs (AMD EPYC).", "CCSD(T) in a triple-zeta basis, and MP2 in a quadruple-zeta one, in the DFT code (14 atoms): 350 s on 16 vCPUs (Intel Xeon).", "PBE0 single points without and with spin–orbit coupling, in the DFT code, 2 runs (4 to 10 atoms): 4 to 11 s each on 4 vCPUs (AMD EPYC).", "CCSD(T) in a triple-zeta basis, and MP2 in a quadruple-zeta one, in the DFT code, 2 runs (4 to 10 atoms): 11 to 38 s each on 8 vCPUs (AMD EPYC).", "PBE0-D3(BJ) single points of the two unrelaxed fragments, in the DFT code (4 atoms): 15 s on 4 vCPUs (AMD EPYC)."]}